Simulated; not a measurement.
{"formula": "BaSr3Ca4", "space_group": "Immm", "property": "Bader charges", "method": {"name": "r²SCAN, with Bader's analysis of the density", "program": "our DFT code", "known_error": "In our tests on over 100 crystals, our DFT code's and VASP's mean charges of an element differed by 0.01 e in the median, and by about 0.3 e at most, in perchlorates, where our DFT code's match a calculation with all the electrons."}, "notes": ["Sites are numbered by element in the order of the structure's list, and are given only where an element's atoms differ by 0.05 e or more.", "A Bader charge is not an oxidation state: in a salt it's usually smaller, and in an alloy it also counts how the atoms share the space.", "Our own script averages the atoms' charges, and gives any maximum of the density on a bond between two like atoms of a non-metal or metalloid to those atoms.", "Electrons between the atoms, as in an electride, count as an atom's unless the density has a maximum there."], "caution": "The crystal's structure or ground state is in some doubt; see the notes after the results.", "values": {"mean_charges_e": {"Ba": 0.05, "Sr": 0.45, "Ca": -0.35}, "charges_of_unlike_sites_e": {"Sr1": 0.33, "Sr2": 0.52}, "mean_basin_volumes_Å3": {"Ba": 54.4, "Sr": 42.7, "Ca": 55.9}}, "structure": {"cell": {"a": 3.95, "b": 13.428, "c": 15.306}, "sites": [["Ba", "2a", 0, 0, 0], ["Sr", "2c", 0.5, 0.5, 0], ["Sr", "4j", 0.5, 0, 0.2456], ["Ca", "8l", 0, 0.2498, 0.1326]], "relaxed_in": "r²SCAN", "starting_structure": "a calculated one from the Alexandria database"}, "ground_state": {"method": "r²SCAN", "program": "our DFT code", "energy_above_hull_meV_per_atom": 82, "magnetic_order": "antiferromagnetic"}, "notes_on_the_results": {"notes": ["The remaining notes are on the crystal's structure and ground state.", "Another structure of this formula, one from Alexandria in space group Pmn2_1, lies 79 meV per atom below the crystal.", "Only some starts reach its moments, and DFT often gives such a metal moments that the real one lacks, so this one's may not be real."]}, "run_times": {"this_property": ["Our DFT code, r²SCAN single point with Bader charges, 2 runs (16 atoms, 126 k-points, spin-polarised): 4.2 to 6.8 min each on 16 vCPUs."]}}